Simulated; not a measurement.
{"title": "The residual resistivity of NiAl (CsCl type) with O between the sites, 2.8 for each 100 of all its sites", "composition, at.%": {"Ni": 48.6, "Al": 48.6, "O": 2.8}, "the perfect crystal": "NiAl (CsCl type), Pm-3m (221)", "series": ["The residual resistivity of NiAl (CsCl type) with O between the sites", "The residual resistivity of NiAl (CsCl type) with defects, about 3 for each 100 of all the crystal's sites", "The residual resistivity of conductors with O between the sites, about 3 for each 100 of all the crystal's sites"], "method": "The Kubo–Greenwood formula, summed by our own script on the levels and velocities of plane-wave PAW DFT in VASP 6.6.1, in r²SCAN, PBEsol and LDA, all on structures that PBEsol relaxed at 520 eV on 2×2×2 k-points. Each method has one self-consistent run on each cell, on 8 other inequivalent k-points, at 400 eV, with a Gaussian smearing of 0.1 eV and the PBE PAW datasets O, Al and Ni. These cells have no spin, since PBEsol, begun with parallel moments, had kept none over 0.15 μB by the end of its relaxation, though its iterations can lose weak ones. A periodic cell conducts perfectly by itself, so each one's conductivity, as a mean over directions, was summed with an added scattering rate η of 0.1 to 0.5 eV (a Lorentzian's half width), and fitted to 1/(ρ + aη) + cη. The result is the cells' mean ρ, and the extrapolation is our own. The atoms are at rest, so it leaves out phonons, as well as grain boundaries, surfaces, spin–orbit coupling and localisation beyond the cell.", "structures found by": "Three supercells of different shapes each had 106 Ni and 106 Al sites. In each, 6 O atoms were put at random, but at least 2.45 Å apart, on images of one place. That place is the lowest that the learned potential PET-MAD found for a lone one, by relaxing it from 4 holes and points between neighbours. Each cell was shaken and relaxed on PET-MAD, and PBEsol then relaxed its atoms and its cell. The disorder is frozen in, and wasn't annealed. We didn't calculate whether the crystal would hold so much, or would hold it in this form, so a real film may instead have other defects, clusters or a second phase.", "our tests": "We compared about 680 of our results with about 3 defects for each 100 sites, in PBEsol, with the dilute limit by another method and program, which they needn't match exactly. In hosts with ample carriers, about 530 defects with no spin gave a median of 0.99 times that limit, with four fifths between 0.78 and 1.22 times, and all between 0.3 and 2.5. Another 70 weak scatterers, whose limit is under 5 µΩ·cm, gave 0.8 to 2.3 times, and 34 that were run with spin 0.2 to 1.9. In semimetals and other hosts with few carriers, 46 gave 0.1 to 3.3 times. That leaves out the cases that we call unresolved and ten whose guests lay in another place, and no larger amount was compared. The functionals share these errors, so their spread is no bound on them.", "lab check": "This method narrowly passed its lab check on crystals. r²SCAN (or PBEsol, for three with moments) was off by a factor of 1.32 on average, where our limit for passing is 1.35, against the measured residual resistivities of 21 crystals with 2 to 26% of vacancies or solutes. It gave 0.6 to 1.3 times the measured value, but 3.5 times for one nitride whose perfect crystal is unstable. It put in the right order all ten pairs that differ only in amount, and whose measured values differ by over 20%. None had interstitials or exchanged atoms, and none was of NiAl, TiN, Ru, Mo, Rh or Ir.", "doubts": ["Some of these results are doubtful; see the notes after them."], "results": {"r²SCAN": {"the residual resistivity, in µΩ·cm": 33.9, "the same from each cell alone, µΩ·cm": [33.5, 32.5, 35.6], "the same from η of 0.2 to 0.6 eV, µΩ·cm": 35.2, "the same for the perfect crystal, which should give zero, µΩ·cm": 0.3, "states at the Fermi level, per eV and atom": 0.38, "the perfect crystal's states there": 0.38}, "PBEsol": {"the residual resistivity, in µΩ·cm": 32.7, "the same from each cell alone, µΩ·cm": [32.1, 31.2, 34.7], "the same from η of 0.2 to 0.6 eV, µΩ·cm": 34.0, "the same for the perfect crystal, which should give zero, µΩ·cm": 0.3, "states at the Fermi level, per eV and atom": 0.39, "the perfect crystal's states there": 0.39}, "LDA": {"the residual resistivity, in µΩ·cm": 32.3, "the same from each cell alone, µΩ·cm": [31.6, 30.7, 34.7], "the same from η of 0.2 to 0.6 eV, µΩ·cm": 33.6, "the same for the perfect crystal, which should give zero, µΩ·cm": 0.3, "states at the Fermi level, per eV and atom": 0.38, "the perfect crystal's states there": 0.39}}, "the methods' range, as % of their mean": 5, "the resistivity over the number of defects for each 100 of all the sites, µΩ·cm": {"r²SCAN": 12, "PBEsol": 12, "LDA": 11}, "each element's rough share of the states at the Fermi level within the atoms' spheres, in r²SCAN, %": {"Ni": 90, "Al": 8, "O": 1}, "the relaxed cells, in PBEsol": {"density, g/cm³": 5.97, "the perfect crystal's density, g/cm³": 6.09, "swelling over the perfect crystal with as many sites, % by volume (unsure by 0.5 points or more)": 3.1, "a guest's mean number of host atoms within 1.25 times its distance from the second nearest": {"Al": 2.1, "Ni": 2.0}, "the largest principal strain of any cell against the perfect crystal, at equal volumes, % (unsure by up to 2 points)": 0.9, "rms move of the atoms from their sites, Å": 0.11, "shortest and typical distance from an atom of the first element to the nearest of the second, Å": {"O–O": [2.49, 5.03], "O–Al": [1.74, 1.79], "O–Ni": [1.9, 1.94], "Al–Al": [2.66, 2.82], "Al–Ni": [2.28, 2.44], "Ni–Ni": [2.38, 2.8]}}, "the first cell": {"vectors, Å": [[0.006, -11.529, 5.792], [2.885, -5.758, -11.568], [14.453, 2.877, 2.9]], "atoms, Å": [["O", 14.46, -0.61, 4.38], ["O", 4.34, -8.63, -0.6], ["O", 8.63, -15.11, -4.36], ["O", 5.31, -5.65, -10.13], ["O", 13.77, 0.0, -1.46], ["O", 4.37, -14.44, -0.8], ["Al", 4.3, -10.09, -7.23], ["Al", 4.21, -15.74, -4.37], ["Al", 4.3, -12.95, -4.37], ["Al", 4.31, -12.82, -1.53], ["Al", 4.31, -10.09, -4.38], ["Al", 4.32, -10.15, -1.55], ["Al", 4.38, -10.07, 1.49], ["Al", 4.43, -10.02, 4.29], ["Al", 4.38, -7.21, -7.17], ["Al", 4.34, -7.22, -4.36], ["Al", 4.35, -7.11, -1.56], ["Al", 4.33, -7.17, 1.47], ["Al", 4.31, -7.14, 4.3], ["Al", 4.3, -4.53, -7.35], ["Al", 4.33, -4.38, -4.32], ["Al", 4.32, -4.35, -1.47], ["Al", 4.35, -4.35, 1.43], ["Al", 7.23, -10.11, -7.22], ["Al", 4.36, -12.98, 1.47], ["Al", 4.4, -1.57, -1.54], ["Al", 4.43, -1.54, 1.44], ["Al", 7.06, -16.0, -4.33], ["Al", 7.25, -12.93, -4.39], ["Al", 7.19, -12.91, -1.4], ["Al", 7.26, -10.12, -4.36], ["Al", 7.23, -10.08, -1.45], ["Al", 7.28, -10.11, 1.51], ["Al", 7.24, -10.09, 4.34], ["Al", 7.32, -7.33, -7.12], ["Al", 7.28, -7.23, -4.35], ["Al", 7.25, -7.22, -1.47], ["Al", 7.3, -7.13, 1.48], ["Al", 7.31, -7.14, 4.29], ["Al", 10.16, -12.93, -4.33], ["Al", 7.3, -4.29, -7.19], ["Al", 7.31, -4.38, -4.32], ["Al", 7.26, -4.36, -1.47], ["Al", 7.25, -4.35, 1.42], ["Al", 7.27, -4.34, 4.35], ["Al", 7.28, -12.95, 1.49], ["Al", 7.25, -1.52, -1.48], ["Al", 7.23, -1.51, 1.44], ["Al", 10.14, -7.27, -7.2], ["Al", 7.32, 1.34, 1.46], ["Al", 10.16, -12.92, -1.39], ["Al", 10.15, -10.11, -4.32], ["Al", 10.11, -10.08, -1.44], ["Al", 10.09, -10.07, 1.44], ["Al", 10.08, -10.1, 4.36], ["Al", 10.14, -7.24, -4.33], ["Al", 10.11, -7.22, -1.45], ["Al", 10.12, -7.2, 1.44], ["Al", 10.12, -7.21, 4.34], ["Al", 12.97, -12.95, -4.32], ["Al", 10.11, -4.34, -7.22], ["Al", 10.13, -4.34, -4.35], ["Al", 10.13, -4.33, -1.45], ["Al", 10.13, -4.34, 1.45], ["Al", 10.15, -4.32, 4.34], ["Al", 10.1, -1.44, -4.36], ["Al", 10.09, -1.46, -1.45], ["Al", 10.06, -1.47, 1.48], ["Al", 12.98, -7.23, -7.22], ["Al", 10.05, 1.43, 1.47], ["Al", 12.97, -12.96, -1.42], ["Al", 13.0, -10.09, -4.32], ["Al", 12.99, -10.07, -1.42], ["Al", 12.98, -10.05, 1.44], ["Al", 12.88, -9.96, 4.35], ["Al", 12.99, -7.21, -4.33], ["Al", 12.96, -7.22, -1.44], ["Al", 12.99, -7.21, 1.45], ["Al", 12.97, -7.19, 4.35], ["Al", 12.93, -7.22, 7.24], ["Al", 12.95, -4.34, -7.23], ["Al", 12.96, -4.34, -4.34], ["Al", 12.96, -4.35, -1.44], ["Al", 12.99, -4.37, 1.43], ["Al", 13.0, -4.35, 4.35], ["Al", 15.83, -10.12, -4.3], ["Al", 12.96, -1.43, -4.35], ["Al", 12.87, -1.55, -1.42], ["Al", 12.98, -1.45, 1.46], ["Al", 12.9, -1.53, 4.34], ["Al", 12.89, 1.45, 1.43], ["Al", 15.79, -4.31, -7.24], ["Al", 15.79, -12.98, -1.46], ["Al", 15.84, -10.08, -1.47], ["Al", 15.92, -10.01, 1.41], ["Al", 1.44, -12.91, 1.48], ["Al", 15.86, -7.21, -4.32], ["Al", 15.85, -7.21, -1.49], ["Al", 1.43, -10.08, -1.46], ["Al", 1.39, -10.13, 1.53], ["Al", 1.44, -10.11, 4.34], ["Al", 15.77, -4.28, -4.27], ["Al", 15.84, -4.33, -1.47], ["Al", 1.43, -7.26, -1.48], ["Al", 1.37, -7.19, 1.51], ["Al", 4.32, -12.99, -7.22], ["Al", 15.87, -1.49, -4.36], ["Al", 1.4, -4.37, -4.32], ["Al", 1.46, -4.38, -1.43], ["Al", 1.56, -4.41, 1.44], ["Al", 1.51, -1.35, -1.46], ["Al", 4.3, -7.19, -10.1], ["Ni", 17.29, -8.79, -5.68], ["Ni", 17.17, -14.41, -2.9], ["Ni", 2.84, -14.44, -5.83], ["Ni", 2.76, -14.42, -3.03], ["Ni", 2.85, -11.55, -5.8], ["Ni", 2.83, -11.51, -2.96], ["Ni", 2.95, -11.5, 0.07], ["Ni", 2.97, -11.5, 2.91], ["Ni", 2.82, -8.46, -8.34], ["Ni", 2.85, -8.61, -5.8], ["Ni", 2.81, -8.65, -3.08], ["Ni", 2.58, -8.66, 0.19], ["Ni", 2.9, -8.63, 2.89], ["Ni", 2.7, -5.77, -8.7], ["Ni", 2.88, -5.77, -5.76], ["Ni", 2.84, -5.82, -2.9], ["Ni", 2.88, -5.79, -0.03], ["Ni", 2.85, -5.74, 2.93], ["Ni", 2.64, -2.88, -5.66], ["Ni", 2.87, -2.93, -2.94], ["Ni", 2.91, -2.88, 0.02], ["Ni", 3.16, -0.04, -0.36], ["Ni", 5.78, -14.37, -5.82], ["Ni", 5.85, -14.3, -3.07], ["Ni", 5.74, -11.52, -5.8], ["Ni", 5.81, -11.51, -2.92], ["Ni", 5.75, -11.52, 0.03], ["Ni", 5.84, -11.56, 2.91], ["Ni", 5.81, -8.65, -8.68], ["Ni", 5.8, -8.71, -5.78], ["Ni", 5.84, -8.68, -3.05], ["Ni", 6.1, -8.62, 0.19], ["Ni", 5.82, -8.57, 2.88], ["Ni", 5.84, -8.44, 5.49], ["Ni", 6.05, -5.87, -8.32], ["Ni", 5.81, -5.78, -5.76], ["Ni", 5.85, -5.81, -2.93], ["Ni", 5.78, -5.76, -0.02], ["Ni", 5.81, -5.72, 2.89], ["Ni", 6.03, -2.89, -5.6], ["Ni", 5.79, -2.96, -2.94], ["Ni", 5.8, -2.98, -0.05], ["Ni", 5.82, -2.97, 2.91], ["Ni", 5.8, -0.19, -0.08], ["Ni", 8.68, -14.22, -2.63], ["Ni", 8.72, -11.53, -5.79], ["Ni", 8.69, -11.54, -2.89], ["Ni", 8.67, -11.5, 0.02], ["Ni", 8.67, -11.54, 2.91], ["Ni", 8.72, -8.73, -5.75], ["Ni", 8.68, -8.69, -2.91], ["Ni", 8.67, -8.64, 0.01], ["Ni", 8.71, -8.64, 2.91], ["Ni", 8.67, -8.64, 5.81], ["Ni", 8.69, -5.95, -8.6], ["Ni", 8.73, -5.82, -5.77], ["Ni", 8.72, -5.79, -2.89], ["Ni", 8.7, -5.76, -0.02], ["Ni", 8.73, -5.73, 2.89], ["Ni", 8.68, -2.86, -5.79], ["Ni", 8.72, -2.9, -2.91], ["Ni", 8.69, -2.92, 0.0], ["Ni", 8.67, -2.93, 2.9], ["Ni", 8.6, -0.05, -0.03], ["Ni", 11.54, -14.4, -2.89], ["Ni", 11.6, -11.5, -5.79], ["Ni", 11.57, -11.5, -2.85], ["Ni", 11.56, -11.49, 0.02], ["Ni", 11.41, -11.52, 2.83], ["Ni", 11.58, -8.67, -5.77], ["Ni", 11.56, -8.66, -2.88], ["Ni", 11.52, -8.64, 0.0], ["Ni", 11.52, -8.65, 2.87], ["Ni", 11.48, -8.66, 5.82], ["Ni", 11.5, -5.81, -8.63], ["Ni", 11.56, -5.79, -5.78], ["Ni", 11.54, -5.78, -2.89], ["Ni", 11.55, -5.78, 0.0], ["Ni", 11.57, -5.78, 2.89], ["Ni", 11.53, -5.77, 5.79], ["Ni", 11.56, -2.89, -5.78], ["Ni", 11.54, -2.87, -2.92], ["Ni", 11.53, -2.88, 0.05], ["Ni", 11.57, -2.9, 2.87], ["Ni", 11.37, -0.03, 0.08], ["Ni", 11.5, -0.02, 2.92], ["Ni", 14.36, -14.41, -2.89], ["Ni", 14.39, -11.52, -2.86], ["Ni", 14.44, -11.51, 0.01], ["Ni", 14.55, -11.49, 2.58], ["Ni", 14.45, -8.66, -5.75], ["Ni", 14.41, -8.64, -2.89], ["Ni", 14.44, -8.6, -0.01], ["Ni", 14.43, -8.62, 2.92], ["Ni", 14.38, -8.63, 5.8], ["Ni", 14.41, -5.77, -5.79], ["Ni", 14.38, -5.77, -2.88], ["Ni", 14.42, -5.78, -0.03], ["Ni", 14.44, -5.81, 2.92], ["Ni", 14.39, -5.81, 5.85], ["Ni", 14.37, -2.9, -5.78], ["Ni", 14.37, -2.89, -2.85], ["Ni", 14.41, -2.92, -0.01], ["Ni", 14.43, -3.04, 2.82], ["Ni", 14.58, 0.05, 0.26], ["Ni", 14.48, 0.18, 2.64]]}, "notes_on_the_results": {"doubts": ["A relaxation stopped early, with forces of up to 0.38 eV/Å and pressures of up to 0.1 GPa."]}, "run_times": ["relaxations with the learned potential PET-MAD, and not DFT, 5 runs (55 to 218 atoms): 32 to 66 s each on 4 vCPUs (AMD EPYC).", "PBEsol test for moments, in VASP, 4 runs (212 to 218 atoms): 1,685 to 4,098 s each on 32 vCPUs (AMD EPYC, Intel Xeon).", "PBEsol relaxation, in VASP, 13 runs (212 to 218 atoms): 910 to 9,311 s each on 32 vCPUs (AMD EPYC, Intel Xeon).", "r²SCAN single point with optical matrix elements, in VASP, 6 runs (212 to 218 atoms): 2,661 to 4,909 s each on 32 vCPUs (AMD EPYC, Intel Xeon).", "PBEsol single point with optical matrix elements, in VASP, 6 runs (212 to 218 atoms): 1,290 to 2,695 s each on 32 vCPUs (AMD EPYC).", "LDA single point with optical matrix elements, in VASP, 6 runs (212 to 218 atoms): 933 to 2,936 s each on 32 vCPUs (AMD EPYC, Intel Xeon)."]}